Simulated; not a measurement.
{"title": "Diffusion of Au through Nb₄N₃, by Nb vacancies", "series": ["Au in conducting nitrides, on a metal's site", "Guests in Nb₄N₃, on the Nb site"], "method": "Plane-wave PAW DFT in our DFT code, in a neutral periodic cell of the ideal crystal, of fixed size, at 0 K, with no zero-point energy or spin–orbit coupling. The learned potential PET-OMat-S 1.0 proposed starting structures, and gives none of the values. r²SCAN relaxed them with quicker settings: a 2×2×2 k-mesh, a smearing of 0.2 eV, coarser grids, larger cores for a host's late metals, and plane waves that fade out around 390 eV. r²SCAN's energies are single points at those structures, on a 6×6×6 mesh (interpolated from a coarser one) with that cutoff at 510 eV and a search for lower electronic and magnetic states, and are extrapolated from a smearing of 0.1 eV to none. PBEsol, RPBE and optB86b-vdW gave single points on the coarse mesh, with spin only where r²SCAN has moments and with those structures stretched to each one's own lattice, and take r²SCAN's correction for the mesh.", "search": "The potential found 22 forms and tried 83 paths between them. r²SCAN then made 17 relaxations, screened the saddles that could matter by single points, and made 5 climbing-image elastic bands, from bent starts. No saddle's vibrations were calculated. The search allows one vacancy, within 5.5 Å of the guest, and at most one host atom on a wrong site, so it leaves out clusters of vacancies. This is diffusion through the perfect lattice, while in a real film grain boundaries are often much faster.", "definitions": "The migration barrier is the highest saddle of the lowest path found on which the guest can travel without end, over the defect's lowest form. The pair has to travel as a whole, so the vacancy must also get round the guest, or leave it and come back. A binding energy is positive where the two attract. The activation energies are the highest saddle over the lone guest on its site, with and without the cost of making the vacancy, and hold at low temperature while few guests are paired. But where a vacancy costs less than the binding energy, most guests on these sites are paired in equilibrium, so the one with equilibrium vacancies counts from the pair, and equals the migration barrier. Clusters aren't allowed for. A guest that prefers another sort of site has to pay that difference too. A removed host atom goes to a reservoir at either of two limits. Each is where the host meets that pure element (body-centred cubic Nb; N₂ gas) or, if that comes first, where the other element's vacancies cost nothing. Each method has its own limits, which are named as in r²SCAN. These are outer bounds, which ignore antisites, the host's other compounds and any that the guest would form. A relaxation volume is by how much the defect would swell the crystal at a fixed shape (which the bulk modulus also assumes), and directions are on the conventional cell's three axes.", "known_errors": "Against measurements, the main method's activation energies with equilibrium vacancies, taken at a pure element's chemical potential or midway between the two and not at these records' narrower limits, were 51% off on average (2.25 eV, and at worst 101% too high, for Mo in MoSi₂) for 10 cases in TiC, ZrC, NbC, NiAl, MoSi₂, TiSi₂, CoSi₂ and TiN, and 9 were too high. That misses our mark for the values. The other functionals erred alike. The cell's size and the search's limits explain a part. The rest, which wasn't tested, is probably that real samples are off stoichiometry, and diffuse by clusters of defects or along boundaries. So diffusion in a real film may be many decades faster. The barrier wasn't checked apart from the other terms. In tests, a final mesh 1.6 times as dense moved 9 barriers by 0.01 eV on average (0.4% of their size, and 0.03 eV at most), and 21 vacancies' formation energies by 0.03 eV on average (1.4% of their size, and 0.13 eV at most). Cells of twice the size moved 14 barriers by 0.09 eV on average (3.0% of their size, and 0.39 eV at most), and 12 vacancies' formation energies by 0.07 eV on average (2.3% of their size, and 0.29 eV at most). VASP in our DFT code's place moved 7 barriers by 0.01 eV on average (0.3% of their size, and 0.02 eV at most), and 4 vacancies' formation energies by 0.01 eV on average (0.3% of their size, and 0.02 eV at most). The search can miss a lower path or form. Of 53 routes that a test searched again, twice as hard and with other potentials, 4 ended with a saddle or a resting form over 0.1 eV lower, and 2 with one that much higher, by up to 23% of the barrier. Binding energies are less sure in proportion. The denser mesh moved 7 of them by 0.03 eV on average (9% of their size, and 0.06 eV at most), and the larger cells moved 10 by 0.04 eV (10%, and 0.14 eV at most).", "host": {"name": "Nb₄N₃", "structure": "Nb₄N₃ type, which is rock salt with ordered vacancies on a quarter of the nitrogen sites", "space_group": "I4/mmm (139)", "r²SCAN lattice constants, Å": [4.396, 4.396, 8.615], "r²SCAN bulk modulus, GPa": 299, "supercell": "112 sites, at least 12.31 Å from their images", "formation energy, eV per atom": {"r²SCAN": -1.13, "PBEsol": -1.17, "RPBE": -0.84, "optB86b-vdW": -1.16}, "r²SCAN mean Bader charges, e": {"Nb": 1.36, "N": -1.82}, "r²SCAN chemical potentials, in eV from the pure elements'": {"Nb-rich (where N vacancies cost nothing)": {"Nb": -0.1, "N": -2.51}, "N-rich (where Nb vacancies cost nothing)": {"Nb": -1.73, "N": -0.34}}}, "values": {"vacancy's formation energy, eV": {"against pure Nb": {"r²SCAN": 1.73, "PBEsol": 2.21, "RPBE": 1.45, "optB86b-vdW": 2.07}, "Nb-rich (where N vacancies cost nothing)": {"r²SCAN": 1.63, "PBEsol": 2.2, "RPBE": 1.37, "optB86b-vdW": 2.05}, "N-rich (where Nb vacancies cost nothing)": {"r²SCAN": 0.0, "PBEsol": 0.16, "RPBE": 0.0, "optB86b-vdW": 0.04}}, "activation energy with equilibrium vacancies, eV": {"Nb-rich (where N vacancies cost nothing)": {"r²SCAN": 4.86, "PBEsol": 5.27, "RPBE": 4.32, "optB86b-vdW": 5.1}, "N-rich (where Nb vacancies cost nothing)": {"r²SCAN": 4.17, "PBEsol": 3.75, "RPBE": 3.73, "optB86b-vdW": 3.78}}, "binding energy of the lowest pair, eV": {"r²SCAN": 0.94, "RPBE": 0.78}, "activation energy at a fixed concentration of vacancies, eV": {"r²SCAN": 3.23, "PBEsol": 3.08, "RPBE": 2.95, "optB86b-vdW": 3.05}, "the path's highest hop that moves the guest": {"in which": "the guest moves 1.7 Å", "its top over the lowest pair, eV": {"r²SCAN": 2.25, "RPBE": 2.01, "optB86b-vdW": 2.05}}, "directions": "That barrier is for travel within the (0 0 1) plane or any equivalent. A vacancy that goes further than 5.5 Å from the guest wasn't tried, and might open more directions at that barrier.", "migration barrier in all three dimensions (an upper bound), eV": {"r²SCAN": 4.8, "PBEsol": 4.78, "RPBE": 4.4, "optB86b-vdW": 4.67}}, "the lowest form, in r²SCAN": {"form": "The guest lies off the sites, 1.03 Å from the nearest. Empty sites: Nb (1.0 Å from the guest), Nb (3.1 Å from the guest).", "guest's nearest atoms' distances, Å": {"N": [2.54, 2.54, 2.54, 2.54, 3.28, 3.28, 3.28, 3.28], "Nb": [2.65, 2.65, 2.65, 2.65, 3.29, 3.29, 3.29, 3.29]}, "guest's Bader charge, e": -0.48, "guest's Bader volume, Å³": 20.2, "guest's moment, μB": 0.0, "relaxation volume, Å³": 2.2, "atoms around the guest (x y z from it, Å)": "N 0.00 2.28 1.13; N 2.28 0.00 1.13; N -2.28 0.00 1.12; N 0.00 -2.28 1.13; Nb 0.00 2.42 -1.08; Nb 2.42 0.00 -1.08; Nb -2.42 0.00 -1.08; Nb 0.00 -2.42 -1.07; N 2.20 2.20 -1.05; N -2.20 2.20 -1.05; N 2.20 -2.20 -1.05; N -2.20 -2.20 -1.05; Nb 2.17 2.17 1.20; Nb -2.17 2.17 1.20; Nb 2.17 -2.17 1.20; Nb -2.17 -2.17 1.20; N 0.00 0.00 3.31"}, "the highest saddle, in r²SCAN": {"on a hop in which": "an atom of Nb moves 2.93 Å", "that atom's nearest atoms' distances, Å": {"N": [1.99, 2.11, 2.48], "Nb": [2.55]}, "guest's nearest atoms' distances, Å": {"N": [2.47, 2.49, 2.5, 2.56, 3.05], "Nb": [2.65, 2.67, 2.68, 2.69, 2.92]}, "guest's Bader charge, e": -0.47, "guest's Bader volume, Å³": 18.1, "guest's moment, μB": 0.0, "relaxation volume, Å³": 3.9, "atoms around the guest (x y z from it, Å)": "N 2.28 0.01 0.96; N 0.02 -2.31 0.95; N -2.28 0.02 1.04; N 0.23 2.38 0.93; Nb -2.34 0.04 -1.25; Nb 2.38 0.00 -1.21; Nb -0.01 2.34 -1.30; Nb 0.02 -2.38 -1.25; Nb -1.40 1.74 1.88; N -0.07 0.01 3.05; Nb -2.17 -2.20 0.98; Nb 2.20 -2.18 1.01; Nb 2.28 2.20 0.93; Nb 0.03 -0.02 -3.32; N -2.18 -2.19 -1.24; N -2.18 2.19 -1.29; N 2.22 -2.21 -1.22; N 2.23 2.20 -1.26"}, "path": {"about": "Energies here are r²SCAN's with the quicker settings, over form A, which is the lowest with the final ones. These hops can be repeated without end, and each round advances the guest by 2.2 Å along [0 1 0] on average.", "forms": {"A": {"energy, eV": 0.0, "form": "The guest lies off the sites, 1.03 Å from the nearest. Empty sites: Nb (1.0 Å from the guest), Nb (3.1 Å from the guest)."}, "B": {"energy, eV": 1.22, "form": "The guest lies off the sites, 0.78 Å from the nearest. Empty sites: Nb (0.8 Å from the guest), Nb (3.2 Å from the guest)."}, "C": {"energy, eV": 2.13, "form": "The guest lies off the sites, 0.85 Å from the nearest. Empty sites: Nb (0.8 Å from the guest), Nb (3.8 Å from the guest)."}, "D": {"energy, eV": 2.06, "form": "The guest lies off the sites, 1.55 Å from the nearest. Empty sites: Nb (1.6 Å from the guest), Nb (1.6 Å from the guest)."}}, "hops": [{"from": "B", "to": "C", "in which": "an atom of Nb moves 2.93 Å", "top, eV": 4.11}, {"from": "C", "to": "B", "in which": "an atom of Nb moves 2.93 Å", "top, eV": 4.11}, {"from": "B", "to": "D", "in which": "the guest moves 1.7 Å", "top, eV": 2.19}, {"from": "D", "to": "B", "in which": "the guest moves 1.7 Å", "top, eV": 2.19}]}, "run_times": ["r²SCAN relaxation of the perfect supercell, in our DFT code (112 atoms): 61 s on 16 vCPUs (AMD EPYC).", "r²SCAN single points at the full cutoff, on the fine mesh with a search for lower electronic states, and on the coarse mesh, in our DFT code, 2 runs (111 to 112 atoms): 877 to 1,091 s each on 16 vCPUs (AMD EPYC).", "single points in PBEsol, RPBE, optB86b-vdW, in our DFT code, 2 runs (111 to 112 atoms): 123 to 143 s each on 8 vCPUs (AMD EPYC).", "relaxations of a reference crystal or molecule in each functional, in our DFT code, 8 runs (1 to 7 atoms): 7 to 106 s each on 8 vCPUs (AMD EPYC, Intel Xeon).", "a search for forms and paths with the learned potential PET-OMat-S 1.0, which only proposes structures (111 atoms): 749 s on 8 vCPUs (AMD EPYC).", "a stretch of the search for the lowest path, which is many r²SCAN relaxations and elastic bands, in our DFT code (111 atoms): 244 s on one H100.", "r²SCAN single points at the full cutoff, on the fine mesh with a search for lower electronic states, and on the coarse mesh, in our DFT code, 6 runs (111 to 112 atoms): 43 to 71 s each on one H100.", "single points in PBEsol, RPBE, optB86b-vdW, in our DFT code, 2 runs (111 to 112 atoms): 10 to 36 s each on one H100.", "a search for single sites' forms with the learned potential PET-OMat-S 1.0, which only proposes structures, 2 runs (111 to 112 atoms): 195 to 933 s each on 4 vCPUs (AMD EPYC).", "r²SCAN relaxations of one site, in our DFT code, 2 runs (111 to 112 atoms): 281 to 590 s each on 8 vCPUs (AMD EPYC, Intel Xeon 6975P-C)."]}